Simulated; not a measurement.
{"film": "amorphous InGaZnO₄ (cooled at 270 K/ps)", "defect": "one added Cl", "series": "Added Cl atoms in amorphous InGaZnO₄ (cooled at 270 K/ps), from site to site", "method": "Plane-wave PAW DFT in our DFT code, at the one k-point (¼, ¼, ¼) and at the film's own fixed lattice. r²SCAN found the structures, with the middle of a smooth cutoff at 330 eV in the searches and then at 540 eV. HSE06, DD-PBE0 and HISS are single points at those structures, at 510 eV. DD-PBE0 has 1/ε∞ = 0.279 of exact exchange, by the film's calculated ε∞, and HISS is a double range-separated hybrid. An even number of electrons was relaxed without spin, and then tested for a lower magnetic state in r²SCAN, but not in the hybrids. \"HSE06, relaxed\" is no single point, but has each structure converged again in HSE06. At each charge DFT relaxed starting structures about the site. Where a first round of those gave a form of the wanted sort, with an even number of electrons, a learned potential proposed more. The lowest form of that sort was taken, which needn't be the lowest in the cell. Where hops were searched, it then settled, step by step, into any lower minimum that it reaches with its charge kept, either over less than 0.2 eV or, if that minimum is no hop away, by a way no higher than its lowest hop. The film wasn't annealed about it. Only the ion Cl⁻ was searched, between the film's atoms or in the place of an O that it pushes out. The first starts lay within about 3.5 Å of the chosen O, and were followed wherever they relaxed to. A formation energy has the Fermi level at the same method's conduction edge, counts Cl from ½Cl₂ at rest, and has Kumagai and Oba's correction for a charge's images. The edges are from a 2×2×2 mesh through Γ. Electrons that spread over more than a quarter of the atoms are the band's, and give no value. Atoms' charges and spins, lengths and harmonic wavenumbers are r²SCAN's, the last with all but the defect's own atoms held. A free energy adds the ideal gases, those atoms' modes and an O₂'s spin states, less the chosen O's three modes for each O of the film that those atoms include or replace, and no other change in the film's vibrations or edges. To see whether the glass itself had relaxed, each of r²SCAN's forms was undone and relaxed, which can miss a gain. A form one hop away wasn't, and may include one. It's the end of a hop that was recorded, and others may end lower. In, Ga and Zn count as bonded to O, F or N within 2.65, 2.35 and 2.5 Å, and to Cl within 0.35 more. Two anions are bonded within 2.1 Å, or 2.3 with Cl. A metal's count of O leaves out an added O₂. Its bond to O is broken or made if it passes that length by 0.15 Å on both sides. Coordinates are in Å from the middle of the defect's anions, or from the O that has most of a lone hole, as are a form's distances to the chosen site and to other forms. The film's change leaves out any atom that is added or taken out, with its bonds.", "film's_making": "The film is modelled by 8 cubic, periodic and stoichiometric cells of 168 atoms, with no surface and no hydrogen of their own. A learned potential cooled each from a melt, at 270 K/ps from 1,900 to 700 K, at no pressure. r²SCAN relaxed the cells to zero pressure, though a cube keeps a shear stress of about 1 GPa, and aged them: it put a vacancy (neutral, and +2) or a proton at each O, or a hydride beside each metal atom, relaxed, undid that and relaxed again, and kept any form that was over 0.04 eV lower with no O–O or metal–metal bond. A wider search can still find lower ones. A sputtered or ALD film isn't made so, and its structure may differ.", "known_errors": "At 30 sites of ten such defects in three compositions, r²SCAN's search was repeated with up to twice the starts and other random shakes. Of their 55 forms, 51 kept their energy within 0.05 eV. The other four differed by 0.3 to 0.5 eV (20 to 35% of r²SCAN's mean gap), two each way, so a search can miss a lower form. In cells four times as large, relaxed again in r²SCAN at the lower cutoff and with no new search, 55 formation energies moved by 0.13 eV, and 39 levels by 0.12 (root mean squares; both about 9% of that gap). Those of charged added O, of two holes and of two trapped electrons moved by up to 0.5. At the same structures, 16 r²SCAN levels differed in VASP by 0.04 eV, and 47 formation energies by 0.08 (root mean squares; 3 and 6% of that gap).", "lab_check": "No energy or level of this defect in an amorphous film was compared with a measurement, so those and their trends with composition are unchecked. In crystals, the enthalpies of making ZnCl₂, GaCl₃ and InCl₃ from their metals' oxides and Cl₂, with O₂ given off, were compared with measured ones, at 298 K and with r²SCAN's harmonic modes. HSE06's were 0.06 eV off for each Cl (a root mean square; 25% of these small enthalpies), within our bar of 0.2 eV, r²SCAN's 28%, DD-PBE0's 24% and HISS's 9%. HSE06's changes between metals were off by 12% of the measured changes, within our bar of 50%. None has dispersion, which would lower these open crystals, so errors may cancel there. HSE06's gap of amorphous InGaZnO₄ is 21% under measured ones, and DD-PBE0's and HISS's are 8 to 9% over.", "cell": {"atoms": "In24 Ga24 Zn24 O96", "side_Å": 13.06, "film's_density_g/cm³": 5.75}, "site": "cell 1, site 118, an O that was chosen at random, apart from its cell's others", "cell's_gap_eV": {"r²SCAN": 1.52, "HSE06": 2.63, "DD-PBE0": 3.61, "HISS": 3.57, "HSE06, relaxed": 2.67}, "calculated_static_permittivity_in_the_correction": 12.3, "charges": [{"charge": "−1", "starting_structures": "54", "it_is": "a chloride ion", "its_anions": [{"atom": "Cl", "its_metals_(and_how_many_O_each_has)": "In at 2.48 Å (5 O), In at 2.90 Å (6 O)", "Bader_charge_e": -0.67}], "from_the_chosen_site_Å": 4.55, "film's_change": {"furthest_move": "O by 1.94 Å", "move_over_0.5_Å": "8 O, 2 In, 1 Zn and 1 Ga", "bonds_broken": "2 In–O, 1 Ga–O and 2 Zn–O", "bonds_made": "4 In–O and 3 Zn–O"}, "its_own_atoms'_wavenumbers_cm⁻¹": [262, 142, 121], "of_which_the_images'_correction_in_r²SCAN_eV": 0.07, "to_add_for_a_free_energy_eV": {"against": "1 bar of Cl₂"}}], "note_on_the_runs": "A run of rough relaxations has up to four, with the time of all and the steps of the longest.", "run_times": ["rough r²SCAN relaxations of a search, in our DFT code, 17 runs (168 to 169 atoms): 64 to 2,041 s each on 4 vCPUs (AMD EPYC, Intel Xeon).", "relaxations with a learned potential, and not DFT (169 atoms): 5 s on one shared H100.", "r²SCAN relaxation and single point, in our DFT code, 2 runs (168 to 169 atoms): 194 to 658 s each on 8 vCPUs (AMD EPYC, Intel Xeon).", "single points in HSE06, DD-PBE0, HISS, with the search for lower states, in our DFT code (169 atoms): 44 s on one H100.", "HSE06 relaxation and single point, in our DFT code (169 atoms): 38 s on one H100.", "r²SCAN force constants by finite differences, in our DFT code, 2 runs (168 to 169 atoms): 202 to 225 s each on 8 vCPUs (AMD EPYC).", "the molecule Cl₂ in each method, with its modes, in our DFT code (2 atoms): 148 s on 8 vCPUs (AMD EPYC).", "rough r²SCAN relaxations of a search, in our DFT code (168 atoms): 43 s on 8 vCPUs (AMD EPYC).", "r²SCAN relaxation and single point, in our DFT code (168 atoms): 14 s on one H100.", "single points in HSE06, DD-PBE0, HISS, with the search for lower states, in our DFT code (168 atoms): 38 s on one H200.", "HSE06 relaxation and single point, in our DFT code (168 atoms): 26 s on one H200.", "single points in r²SCAN, HSE06, DD-PBE0, HISS, with the search for lower states, in our DFT code (168 atoms): 129 s on one H100.", "single points in HSE06, with the search for lower states, in our DFT code (168 atoms): 36 s on one H200."]}